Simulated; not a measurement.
{"formula": "PdTi3Se6", "space_group": "R-3", "property": "orbital make-up of the electronic states", "method": {"name": "r²SCAN, with Löwdin's projections of the states", "program": "our DFT code", "known_error": "In our tests on 61 crystals, our DFT code and VASP agreed within 0.05 eV on a centre and 1 point on a share nine times in ten, but another choice of orbitals often changes a share by 10 to 60% of itself, and typically moves a centre by 0.1 eV, or by 0.3 for an early metal's d and 0.7 for a metal's p."}, "notes": ["Our DFT code projects the states on free atoms' orbitals, made orthogonal by Löwdin's method, and our own script averages over energy, so counts and shares are approximate.", "A shell's centre is the mean energy of the middle 80% of its filled states, over all its element's atoms, and its marks are the means around their 10% and 90% points. Its count includes its share of the bonds, so a formally empty shell has one too.", "Energies are from the Fermi level, and states are counted down to −12 eV, or −17 for Ti 3d and Se 4p. A shell may have gaps between its marks, so its centre is a mean and needn't be a level. Weight in a distant band can pull a mark far out, and the centre too.", "Densities of states are of both spins, and are converged to about 5%, except beside narrow peaks and in dips. Those at the Fermi level are averaged over about 0.1 eV, so beside a steep edge they take in its tail.", "The rest of the states lies in shells that aren't named, such as most elements' outer s, or in no orbital, as between the atoms. Most metals' empty p shells aren't projected on, so their neighbours' counts and shares take in part of that weight.", "These states are calculated without spin–orbit coupling, which would split Se 4p."], "structure": {"cell": {"a": 6.213, "c": 18.597}, "sites": [["Pd", "3a", 0, 0, 0], ["Ti", "3b", 0, 0, 0.5], ["Ti", "6c", 0, 0, 0.1655], ["Se", "18f", 0.0007, 0.3397, 0.915]], "relaxed_in": "r²SCAN", "starting_structure": "a calculated one from the Open Quantum Materials Database"}, "values": {"filled_shells": {"Pd 4d": {"electrons_per_atom": 9.1, "centre_eV": -2.87, "lower_mark_eV": -4.9, "upper_mark_eV": -0.9}, "Ti 3d": {"electrons_per_atom": 2.7, "centre_eV": -2.95, "lower_mark_eV": null, "upper_mark_eV": -0.5}, "Se 4p": {"electrons_per_atom": 4.5, "centre_eV": -3.59, "lower_mark_eV": -5.5, "upper_mark_eV": -1.5}}, "states_at_the_fermi_level_per_eV_per_atom": 0.32, "mean_states_per_eV_per_atom_in_ranges_from_the_fermi_level": {"−1.5 to 0 eV": 0.41, "−0.3 to 0 eV": 0.34, "0 to 0.3 eV": 0.4, "0 to 1.5 eV": 1.04}, "shares_at_the_fermi_level_percent": {"Ti 3d": 48, "Se 4p": 31, "Pd 4d": 16, "the rest": 5}, "states_at_the_fermi_level_per_eV_per_atom_of_its_element": {"Pd 4d": 0.51, "Ti 3d": 0.51, "Se 4p": 0.16}}, "ground_state": {"method": "r²SCAN", "program": "our DFT code", "energy_above_hull_meV_per_atom": 9, "magnetic_order": "none"}, "notes_on_the_results": {"notes": ["Part of Ti 3d lies far down, among the s bands, which pull its lower mark down to −7.2 eV, so that isn't given as a value.", "Within 1.5 eV of the Fermi level the density of states, per eV and atom and averaged over about 0.1 eV, is highest (2.10) at +1.25 eV. Within 1.5 eV of the Fermi level it is lowest (0.16) at −1.05 eV."]}, "run_times": {"this_property": ["Our DFT code, r²SCAN single point with density of states (10 atoms, 7×7×7 k-mesh, 13×13×13 k-mesh for the density of states): 34 s on 16 vCPUs (AMD EPYC)."]}}